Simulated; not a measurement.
{"formula": "Y4Al2O9", "space_group": "P2_1/c", "property": "point defect", "of": {"defect": "Zr on Y's site", "site": ["Y", "4e", 0.2764, 0.0941, 0.8051]}, "method": {"name": "DD-RSH-CAM supercell at one k-point, with the atoms held where r²SCAN left them after a search in PBEsol, and corrected for its size", "program": "VASP 6.6.1, with our DFT code for the band gap and the permittivities, and pydefect 0.10.1 for the correction", "known_error": "Seventeen donors' levels were 0.19 eV from measured ones on average, but the six deeper than 0.1 eV were 0.4 off and the worst 1.7."}, "notes": ["VASP then ran DD-RSH-CAM on four of the defect's structures and on the perfect cell, with the atoms held. Those are the states that were stable in r²SCAN or might become so, and the hybrid hasn't tested any other charge. The valence-band top is the perfect cell's highest level, moved by r²SCAN's step from its k-point to the true top, and the gap of 7.8 eV is DD-RSH-CAM's by our DFT code. DD-RSH-CAM's share of exact exchange falls from 100% at short range to 29% at long range, which is the inverse of the crystal's electronic permittivity, and is half way between at 0.3 Å.", "Where Zr has a partly filled d or f shell, its levels are less sure, since its structures and spins are r²SCAN's, and a hybrid too can misplace such a shell.", "Only the nearest neighbours are listed, so longer bonds may be left out.", "The remaining notes are on the crystal's structure and ground state.", "The gap in r²SCAN is typically 20 to 30% too narrow, by our tests."], "caution": "Some of these results are doubtful; see the notes after them.", "values": {"host_band_gap_eV": 7.75, "stable_charges": [1, 0, -1], "transition_levels": [{"charges": "+1/0", "above_valence_band_eV": 6.54, "below_conduction_band_eV": 1.21}, {"charges": "0/-1", "above_valence_band_eV": 6.69, "below_conduction_band_eV": 1.06}]}, "structure": {"cell": {"a": 7.347, "b": 10.415, "c": 11.135, "beta": 108.35}, "sites": [["Y", "4e", 0.0852, 0.117, 0.4117], ["Y", "4e", 0.2321, 0.6118, 0.7131], ["Y", "4e", 0.2764, 0.0941, 0.8051], ["Y", "4e", 0.4092, 0.6326, 0.0587], ["Al", "4e", 0.0883, 0.6801, 0.3842], ["Al", "4e", 0.4551, 0.1748, 0.1243], ["O", "4e", 0.0258, 0.5244, 0.3293], ["O", "4e", 0.0332, 0.2286, 0.7477], ["O", "4e", 0.1134, 0.7366, 0.5366], ["O", "4e", 0.1891, 0.0033, 0.6064], ["O", "4e", 0.3185, 0.7228, 0.3824], ["O", "4e", 0.3218, 0.2366, 0.9779], ["O", "4e", 0.3334, 0.0002, 0.3911], ["O", "4e", 0.4329, 0.0104, 0.1414], ["O", "4e", 0.4759, 0.2418, 0.7659]], "relaxed_in": "r²SCAN", "starting_structure": "a calculated one from the Materials Project"}, "ground_state": {"method": "r²SCAN", "program": "our DFT code", "energy_above_hull_meV_per_atom": 22, "magnetic_order": "none"}, "notes_on_the_results": {"notes": ["Charges from +1 to −1 were calculated, in a supercell of 120 atoms whose images lie 11.2 Å apart. There, at one mean-value k-point, away from Γ, VASP relaxed eleven defect structures with PBEsol, and then, with r²SCAN, the best at each charge that the defect held. A relaxation stops, often at its first step in the second functional, once it is predicted to gain under 4 meV more in the first or 8 meV in the second, and that gain is counted. One that runs out of steps may have up to 50 meV left. The size correction (after Kumagai and Oba) uses a static permittivity of 12.4 to 14.3 by axis. Of three sites it is on the one that is lowest at a charge of +1, by 0.28 and 0.33 eV in PBEsol. Its other charges were started only there, and on another site its levels may differ. Of the four sites that Y has, only three were calculated.", "As the Fermi level rises through the gap, the defect's charge goes from +1 to 0, then −1. (+1/0) lies 6.54 eV above the valence-band top and 1.21 eV below the conduction-band bottom. (0/−1) lies 6.69 eV above the valence-band top and 1.06 eV below the conduction-band bottom.", "Counting from the valence-band top, the study from r²SCAN's energies, in HSE06's gap of 6.1 eV, has (+1/0) at 4.73 eV; (0/−1) unsettled at 6.07 eV. That puts (+1/0) 1.40 eV below HSE06's conduction-band bottom. That study's energy at a charge of 0 isn't plain r²SCAN's, whose self-interaction tends to spread a carrier. The trapped electron's energy is taken from its orbital, as calculated in the same structure without that carrier. Not all of that study's levels are settled.", "At a charge of +1, it has 6 O at 2.05 to 2.24 Å, where Y had 6 O at 2.20 to 2.37 Å. At a charge of 0, with one unpaired electron and 90% of the atoms' spin on one Zr, it has 6 O at 2.14 to 2.35 Å, where Y had 6 O at 2.20 to 2.37 Å. At a charge of −1, it has 6 O at 2.07 to 2.41 Å, where Y had 6 O at 2.20 to 2.37 Å, and lies 0.4 Å off the site.", "With self-interaction taken out, the study in r²SCAN traps an electron 1.40 eV from the conduction-band bottom, at a charge of 0. Methods can differ by half an eV or more on such a carrier, even on one structure.", "The charge 0 is stable by only 0.08 eV, which is within this method's error, so it may not be stable at all. In the study in r²SCAN, the last electron at a charge of −1 is bound hardly more deeply, if at all, than one that traps itself in the perfect crystal, which gains perhaps 0.42 eV with its self-interaction avoided. So it may belong or pass to the host, and that charge may not be stable. In our tests on nine oxides of Zn, Cd or main-group metals, DD-RSH-CAM's gap was always wider than the measured one, by 0.7 eV on average. So this gap may be too wide, and levels may lie nearer one edge or both than is given.", "Another form of this crystal is 2 meV per atom lower, so this one may be unstable to a distortion that this supercell can't hold."]}, "run_times": {"this_property": ["Our DFT code, r²SCAN DFPT permittivity and Born charges with their ground state (60 atoms, 12 k-points, further k-points of its own for the field's response): 59 s on 16 vCPUs (AMD EPYC).", "Our DFT code, RPA@r²SCAN dielectric matrix at one q-point with its ground state (60 atoms, 2 k-points, 3,374 empty bands, 100 eV screening cutoff): 6.9 min on 16 vCPUs (AMD EPYC).", "Our DFT code, DD-RSH-CAM single point (60 atoms, 6 k-points): 2.8 min on 32 vCPUs (AMD EPYC).", "Our DFT code, DD-RSH-CAM's screened stand-in single point with band energies (60 atoms, 6 k-points, bands at 1 k-point): 3.4 min on 32 vCPUs (AMD EPYC).", "Our DFT code, r²SCAN single point (60 atoms, 12 k-points): 17 s on 16 vCPUs (AMD EPYC).", "Our DFT code, HSE06 single point with band energies (60 atoms, 6 k-points, bands at 1 k-point): 2.3 min on 32 vCPUs (AMD EPYC).", "Our DFT code, r²SCAN single point with band energies (60 atoms, 36 k-points, bands at 4 k-points): 21 s on 16 vCPUs (AMD EPYC).", "Our DFT code, r²SCAN DFPT Γ-point phonons, permittivity and Born charges with their ground state (60 atoms, 12 k-points, further k-points of its own for the field's response): 6.9 min on 16 vCPUs (AMD EPYC).", "pydefect, finite-size charge corrections, 18 runs: 2 to 6 s each on 4 vCPUs, summing to 53 s.", "Its runs, timed or not, include those on the perfect crystal, and the semilocal search for the defect's structures."]}}